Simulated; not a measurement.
{"formula": "MnFe3S4", "space_group": "P-43m", "property": "effective masses", "method": {"name": "r²SCAN without spin–orbit coupling or phonons, as the bare bands' conductivity masses, averaged over each edge's carriers at 300 K", "program": "The DFT code and BoltzTraP2 26.3.1"}, "notes": ["The distance to the next band is the least at one k-point, among the states within 0.1 eV of the edge.", "The masses are averaged over magnetic domains.", "The moments are held in their order, which a real crystal may have lost at 300 K. Another order, even of nearly the same energy, can halve or double a heavy mass.", "The remaining notes are on the crystal's structure and ground state.", "r²SCAN's large moments can open a gap in a chalcogenide or pnictide of Fe, Co or Ni that is really a metal, as FeSe is, though a real gap may also be over twice as wide.", "r²SCAN can choose the wrong magnetic order, or give one to a crystal that really has none."], "caution": "Some of these results are doubtful; see the notes after them.", "values": {"electron_mass_mₑ": 4.0, "electron_density_of_states_mass_mₑ": 3.1, "effective_density_of_conduction_states_at_300_K_per_cm3": 1.3e+20, "distance_to_the_next_conduction_band_of_its_spin_eV": 0.27, "hole_mass_mₑ": 27, "hole_density_of_states_mass_mₑ": 18, "effective_density_of_valence_states_at_300_K_per_cm3": 1.9e+21, "distance_to_the_next_valence_band_of_its_spin_eV": 0.01}, "structure": {"cell": {"a": 5.416}, "sites": [["Mn", "1a", 0, 0, 0], ["Fe", "3d", 0.5, 0, 0], ["S", "4e", 0.2438, 0.2438, 0.2438]], "relaxed_in": "r²SCAN", "starting_structure": "a calculated one from the Alexandria database"}, "ground_state": {"method": "r²SCAN", "program": "dft", "energy_above_hull_meV_per_atom": 98, "magnetic_order": "antiferromagnetic"}, "notes_on_the_results": {"notes": ["HSE06 puts a band edge in another valley, so the masses may differ from these.", "The gap of these bands, 0.47 eV, is well under HSE06's, 2.41, but HSE06 can overstate the gaps of such compounds, so either may be the nearer.", "The real crystal may be a metal, without these band edges.", "The magnetic cell is twice as large as the crystal's primitive cell. That folds the bands, so the next band can be the same one, brought from another wavevector.", "The remaining notes are on the crystal's structure and ground state.", "In its magnetic order, a distortion strains the crystal by up to 2.0% and shifts atoms by up to 0.03 Å, which is averaged out in the structure that is given."], "on_the_method": {"known_error": "We have no test on magnets or on bands as narrow as its electrons' and holes', whose masses depend strongly on the functional, and whose real carriers often hop as small polarons."}}, "run_times": {"this_property": ["r²SCAN single point with band energies, 4 runs (16 atoms, 144 k-points, spin-polarised): from 12 s (bands at 42 k-points) to 2.3 min (bands at 320 k-points) on 16 vCPUs, summing to 6.1 min.", "BoltzTraP2, band interpolation and Boltzmann transport (16 atoms, 16 bands, 199 irreducible k-points): 6 s on 4 vCPUs (AMD EPYC).", "Together these used 97 vCPU-minutes."]}}